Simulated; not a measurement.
{"formula": "ZrBeGe", "space_group": "P6_3/mmc", "property": "optical response and colour of a metal", "method": {"name": "r²SCAN", "program": "dft", "known_error": "In our tests on 21 metals, its reflectance near 633 nm missed the measured one by 4 percentage points in the median, but by 19 to 28 in copper, TiN and AuAl₂, and in an earlier test by 38 in VN."}, "notes": ["The spectrum is that of independent particles, without local fields or spin–orbit coupling. The free electrons' damping isn't calculated, but taken as 0.1 eV. The transitions between bands are smeared by 0.1 eV, and their lifetimes, which would smooth peaks and dips, are left out.", "A reflectance is a flat surface's at normal incidence, and the colour is that of its mirror reflection in daylight. They and ε are means over polarisations. The film is free-standing and has that mean ε, and the sunlight is AM1.5G. The sphere is far smaller than the wavelength, and a value for a range is a mean over photon energy.", "The lowest plasmon is taken as the first energy at which ε₁ rises through zero with an ε₂ under 2, or under 5 if that zero is sharp. The strongest peak of energy loss can lie far higher. Over 8 eV ε₁ often grazes zero, so the plasmon can be many eV wide, and another zero could have counted. Its energy hasn't been tested against measurement."], "structure": {"cell": {"a": 3.774, "c": 7.35}, "sites": [["Zr", "2a", 0, 0, 0], ["Be", "2c", "1/3", "2/3", 0.25], ["Ge", "2d", "1/3", "2/3", 0.75]], "relaxed_in": "r²SCAN", "starting_structure": "a calculated one, made by putting other elements into a structure from the Materials Project or the Crystallography Open Database and relaxing it with the learned potential PET-OMat"}, "values": {"unscreened_plasma_energy_of_free_electrons_eV": 2.57, "polarisation_of_plasmon_and_onset": "none, as they are those of the mean ε", "lowest_plasmon_eV": 17.97, "interband_onset_eV": null, "reflectance_percent": {"450 nm": 47, "550 nm": 51, "633 nm": 52, "650 nm": 52}, "permittivity_at_633_nm": {"ε1": 3.3, "ε2": 21}, "interband_ε2": {"0.5 eV": 63, "0.75 eV": 43, "1 eV": 32, "1.25 eV": 27, "1.5 eV": 24, "2 eV": 21, "3 eV": 14, "5 eV": 11}, "colour_CIELAB": {"L*": 76, "a*": 0, "b*": 4, "C*": 4}, "sunlight_absorbed_by_an_opaque_piece_percent": 46, "daylight_through_a_10_nm_film_percent": 24, "width_of_hyperbolic_range_eV": 0.0, "absorption_of_a_small_sphere_in_water_um2_per_um3": {"400 to 700 nm": 14, "700 to 1350 nm": 5.1}, "mean_interband_ε2_from_800_to_2500_nm": 35}, "ground_state": {"method": "r²SCAN", "program": "dft", "energy_above_hull_meV_per_atom": 0, "magnetic_order": "none"}, "notes_on_the_results": {"notes": ["The free electrons' plasma energy is 2.57 eV (2.6 across c and 2.5 along c). The mean ε₁ first rises through zero at 0.79 eV, but with an ε₂ of 42 that is too damped to count as a plasmon. The lowest zero that is sharp, or has little loss, is the plasmon at 17.97 eV.", "The mean ε₂ of the transitions between bands is already over 1 at 0.3 eV, the lowest energy that is looked at, so no onset is given. A clear window, in which it stays under 1 just above the plasmon, is looked for only where the plasmon lies under 5 eV.", "The absorption of a small sphere of it in water has no strong, clear peak between 0.5 and 5 eV, but rises to 42 μm² per μm³ by 5 eV. The sphere's plasmon needs ε₁ near −3.5 and a small ε₂.", "From 4.44 eV to 5.94 eV, ε₁ is negative for one polarisation and positive for another, and that is the widest of several such stretches. But to count as hyperbolic it has to be larger in size than ε₂ in both, and no such range is 0.05 eV wide. Within that stretch it comes nearest at 4.68 eV, where ε is 3.9 + 10i across c and −2.8 + 11i along c."]}, "run_times": {"this_property": ["r²SCAN single point with independent-particle optics (6 atoms, 864 k-points, 68 bands, k·p interpolation between the k-points): 23 s on 4 vCPUs (AMD EPYC)."]}}